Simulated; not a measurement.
{"formula": "Ca3Au9Sb2", "space_group": "Immm", "property": "optical response and colour of a metal", "method": {"name": "r²SCAN", "program": "dft", "known_error": "In our tests on 21 metals, its reflectance near 633 nm missed the measured one by 4 percentage points in the median, but by 19 to 28 in copper, TiN and AuAl₂, and in an earlier test by 38 in VN."}, "notes": ["The spectrum is that of independent particles, without local fields or spin–orbit coupling. The free electrons' damping isn't calculated, but taken as 0.1 eV. The transitions between bands are smeared by 0.1 eV, and their lifetimes, which would smooth peaks and dips, are left out.", "A reflectance is a flat surface's at normal incidence, and the colour is that of its mirror reflection in daylight. They and ε are means over polarisations. The film is free-standing and has that mean ε, and the sunlight is AM1.5G. The sphere is far smaller than the wavelength, and a value for a range is a mean over photon energy.", "r²SCAN puts the filled d bands of Au too high, so any transitions from them begin too low, in a true metal by some tenths of an eV.", "The lowest plasmon is taken as the first energy at which ε₁ rises through zero with an ε₂ under 2, or under 5 if that zero is sharp. The strongest peak of energy loss can lie far higher. Over 8 eV ε₁ often grazes zero, so the plasmon can be many eV wide, and another zero could have counted. Its energy hasn't been tested against measurement."], "values": {"unscreened_plasma_energy_of_free_electrons_eV": 3.93, "least_unscreened_plasma_energy_over_polarisations_eV": 3.13, "polarisation_of_plasmon_and_onset": "along a", "lowest_plasmon_eV": 11.42, "interband_onset_eV": null, "reflectance_percent": {"450 nm": 57, "550 nm": 65, "633 nm": 65, "650 nm": 64}, "permittivity_at_633_nm": {"ε1": -9.7, "ε2": 19}, "interband_ε2": {"0.5 eV": 83, "0.75 eV": 67, "1 eV": 48, "1.25 eV": 35, "1.5 eV": 25, "2 eV": 19, "3 eV": 7.7, "5 eV": 5.7}, "plasmonic_quality_−ε1/ε2_at_633_nm": 0.51, "colour_CIELAB": {"L*": 84, "a*": -1, "b*": 6, "C*": 6}, "sunlight_absorbed_by_an_opaque_piece_percent": 34, "daylight_through_a_10_nm_film_percent": 28, "width_of_hyperbolic_range_eV": 0.0, "absorption_of_a_small_sphere_in_water_um2_per_um3": {"400 to 700 nm": 22, "700 to 1350 nm": 4.4}, "mean_interband_ε2_from_800_to_2500_nm": 49}, "structure": {"cell": {"a": 4.391, "b": 10.358, "c": 13.55}, "sites": [["Ca", "2a", 0, 0, 0], ["Ca", "4i", 0, 0, 0.292], ["Au", "2d", 0.5, 0, 0.5], ["Au", "8l", 0, 0.2951, 0.1457], ["Au", "8l", 0, 0.3717, 0.344], ["Sb", "4h", 0, 0.1965, 0.5]], "relaxed_in": "r²SCAN", "starting_structure": "a calculated one from the Alexandria database"}, "ground_state": {"method": "r²SCAN", "program": "dft", "energy_above_hull_meV_per_atom": 98, "magnetic_order": "none"}, "notes_on_the_results": {"notes": ["The free electrons' plasma energy is 3.93 eV (4.5 along a, 3.1 along b and 4.0 along c). The plasmon is given for light polarised along a, where the crystal conducts best. That polarisation's ε₁ first rises through zero at 4.80 eV, but with an ε₂ of 5.1 that is too damped to count as a plasmon. The lowest zero that is sharp, or has little loss, is the plasmon at 11.42 eV.", "For light polarised along a, the ε₂ of the transitions between bands is already over 1 at 0.3 eV, the lowest energy that is looked at, so no onset is given. A clear window, in which it stays under 1 just above the plasmon, is looked for only where the plasmon lies under 5 eV.", "At 633 nm, depending on the polarisation, it reflects 66% along a, 67% along b and 61% along c, a contrast of 6 points.", "The absorption of a small sphere of it in water has no strong, clear peak between 0.5 and 5 eV, but rises to 75 μm² per μm³ by 5 eV. The sphere's plasmon needs ε₁ near −3.5 and a small ε₂.", "From 4.80 eV to 5.57 eV, ε₁ is negative for one polarisation and positive for another, and that is the widest of several such stretches. But to count as hyperbolic it has to be larger in size than ε₂ in both, and no such range is 0.05 eV wide. Within that stretch it comes nearest at 5.16 eV, where ε is 0.38 + 5.3i along a, −0.58 + 5.4i along b and −2.0 + 6.0i along c."]}, "run_times": {"this_property": ["r²SCAN single point with independent-particle optics (14 atoms, 288 k-points, 144-point k-mesh for the optics, 220 bands, k·p interpolation between the k-points): 2.1 min on 16 vCPUs (Intel Xeon)."]}}